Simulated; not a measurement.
{"formula": "GdAlO3", "space_group": "Pnma", "property": "the elastic constants, and the bulk, shear and Young's moduli, in HSE06", "method": {"name": "small strains in HSE06, starting from the crystal as relaxed in HSE06", "program": "dft", "run_in": "HSE06", "as_run": ["The DFT code strained the relaxed crystal in HSE06. Its stresses aren't corrected for its coarse k-mesh, since r²SCAN may not hold this insulator's state."], "in_general": "The crystal is relaxed in HSE06, with D3 dispersion if its ground state is in HSE06+D3 or has layers, chains or molecules, and strained slightly along each independent direction, in its magnetic order. Each cell's atoms are relaxed on a coarse k-mesh, and r²SCAN's change of stress on a fine one corrects for that, except in magnetic, correlated or nearly gapless insulators. The moduli are Hill's means at 0 K. The DFT code relaxes the crystal and each strained cell's atoms, and gives the stresses. Our own scripts combine them and fit the constants."}, "notes": ["The DFT code strained the relaxed crystal in HSE06. Its stresses aren't corrected for its coarse k-mesh, since r²SCAN may not hold this insulator's state."], "values": {"bulk_modulus_in_HSE06_in_GPa": 202, "shear_modulus_in_HSE06_in_GPa": 122, "Young's_modulus_in_HSE06_in_GPa": 306}, "structure": {"cell": {"a": 5.313, "b": 7.436, "c": 5.237}, "sites": [["Gd", "4c", 0.0423, 0.25, 0.4904], ["Al", "4a", 0, 0, 0], ["O", "4c", 0.4837, 0.25, 0.5751], ["O", "8d", 0.2134, 0.5399, 0.7139]], "relaxed_in": "HSE06", "starting_structure": "a measured one from the Crystallography Open Database"}, "notes_on_the_results": {"notes": ["Elastic constants in GPa (atoms relaxed under strains of about 1%, x along a and y in the plane of a and b): C₁₁ = 301, C₁₂ = 127, C₁₃ = 121, C₂₂ = 346, C₂₃ = 150, C₃₃ = 394, C₄₄ = 147, C₅₅ = 103, C₆₆ = 161.", "A polycrystal, by Hill's mean: bulk modulus 202 GPa, shear modulus 122 GPa, Young's modulus 306 GPa, Poisson's ratio 0.25."]}, "run_times": {"this_calculation": ["HSE06 relaxation in a fixed cell for the elastic constants, 7 runs (20 atoms, 3×3×3 k-mesh, spin-polarised): from 2.8 min (3 steps) to 11 min (5 steps) on 16 vCPUs, summing to 46 min."]}}